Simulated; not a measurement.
{"formula": "MoS2", "space_group": "P6_3/mmc", "property": "point defect", "of": {"defect": "Mo vacancy"}, "method": {"name": "r²SCAN+rVV10 supercell at one k-point, searched from several starting structures in PBEsol, corrected for its size, and set against HSE06's band edges, with the energies of the states that are stable or nearly so from a larger supercell of 114 atoms", "program": "VASP 6.6.1, with our DFT code for the band edges and the permittivity, and pydefect 0.10.1 for the correction", "known_error": "This sort of defect wasn't checked systematically, but donors' levels deeper than 0.1 eV were 0.4 eV from measured ones on average, and anion vacancies' 0.6 eV; formation energies were 0.5 eV off for Schottky and Frenkel pairs, nearly all in halides, and a like calculation of neutral oxygen vacancies was 0.8 eV off; those tests had no larger supercell."}, "notes": ["Charges from +2 to −4 were calculated, in a supercell of 54 atoms whose images lie 9.5 Å apart. There, at one mean-value k-point, away from Γ, VASP relaxed 46 defect structures with PBEsol, and then, with r²SCAN+rVV10, the best at each charge that the defect held. A relaxation stops, often at its first step in the second functional, once it is predicted to gain under 4 meV more in the first or 8 meV in the second, and that gain is counted. One that runs out of steps may have up to 50 meV left. The size correction (after Kumagai and Oba) uses a static permittivity of 5.8 to 14.8 by axis."], "caution": "Some of these results are doubtful; see the notes after them.", "values": {"host_band_gap_eV": 1.47, "stable_charges": null, "transition_levels": [{"charges": "0/-1", "above_valence_band_eV": null, "below_conduction_band_eV": null}, {"charges": "-1/-2", "above_valence_band_eV": null, "below_conduction_band_eV": null}, {"charges": "-2/-3", "above_valence_band_eV": 1.45, "below_conduction_band_eV": 0.02}], "formation_energy_with_fermi_level_at_valence_band_top_eV": {"+2": 5.13, "+1": 4.93, "0": 4.64, "-1": null, "-2": 5.71, "-3": 7.17, "-4": 9.04}, "formation_energy_with_fermi_level_in_mid_gap_eV": null, "growth_for_these_energies": {"favours_the_defect": "most", "chemical_potentials_from_elements_at_0_K_eV": {"Mo": -2.97}, "in_equilibrium_with": ["elemental S"]}, "opposite_growth": {"chemical_potentials_from_elements_at_0_K_eV": {"Mo": 0.0}, "in_equilibrium_with": ["elemental Mo"], "adds_to_formation_energy_eV": 2.97}, "unpaired_electrons": {"0": 0, "-1": 1, "-2": 2, "-3": 1}}, "structure": {"cell": {"a": 3.173, "c": 12.435}, "sites": [["Mo", "2c", "1/3", "2/3", 0.25], ["S", "4f", "1/3", "2/3", 0.6249]], "relaxed_in": "r²SCAN+rVV10", "starting_structure": "a measured one from the Crystallography Open Database"}, "ground_state": {"method": "r²SCAN+rVV10", "program": "our DFT code", "energy_above_hull_meV_per_atom": 0, "magnetic_order": "none"}, "notes_on_the_results": {"notes": ["Aligned by the mean electrostatic potential, HSE06's valence-band top lies 0.28 eV below r²SCAN+rVV10's, and its conduction-band bottom 0.18 eV above r²SCAN+rVV10's, whose gap is 1.02 eV with the supercell's settings. Unless it is said below, a deep level stays put while those edges move, so its depth changes by that edge's shift.", "With r²SCAN+rVV10, VASP also relaxed the states that are stable or nearly so in a larger supercell, of 114 atoms whose images lie 13.8 Å apart, and corrected them likewise. That changed their energies by +0.19 eV at +1, +0.21 eV at 0, 0.00 eV at −1, −0.06 eV at −2, −0.03 eV at −3 and +0.28 eV at −4. The results include those changes, while the structures, the relaxation that follows a capture and any other state's energy are the first cell's. Counting from the valence-band top, the first cell alone gave (0/−1) at 0.51 eV; (−1/−2) at 0.83 eV; (−2/−3) at 1.43 eV. Not all of that is settled. A still larger cell might move (0/−1) by up to as much again, either way.", "No positive state was found to be stable in the gap (though the crossing (+1/0) lies only 0.29 eV inside the valence band).", "At a charge of −3, with one unpaired electron and 61% of the atoms' spin on three Mo, its 6 nearest S (at first 2.40 Å away) move by under 0.05 Å on average. At a charge of −2, with two unpaired electrons and 64% of the atoms' spin on four Mo, its 6 nearest S (at first 2.40 Å away) move about 0.05 Å outwards. At a charge of −1, with one unpaired electron and 66% of the atoms' spin on four Mo, its 6 nearest S (at first 2.40 Å away) move by up to 0.1 Å outwards and 0.7 Å inwards, and two S have formed a bond of 2.08 Å. At a charge of 0, its 6 nearest S (at first 2.40 Å away) move by up to 0.1 Å outwards and 0.6 Å inwards, and two S have formed a bond of 2.09 Å.", "The following capture's numbers are only for information, and aren't settled, since the energy of one of its two charges isn't. At a charge of −2 the defect can capture a hole from the valence-band top, which frees 0.77 eV. Its luminescence isn't settled, since with the atoms held the charge of −1 came out below its relaxed state, so these numbers are only for information. The relaxation is −0.07 eV within the cell, and −0.04 eV with the correction for its size, which would put the emission's peak at 0.81 eV.", "At a charge of −2 or above, the vacancy's holes can bond the anions around it in many ways. So further starting structures brought those anions together, or moved one towards the empty site. The most promising new structures, if any, were also relaxed in r²SCAN+rVV10, and count where it finds them clearly lower. A still lower one isn't ruled out. That near the conduction-band bottom, and at so high a charge, (−2/−3) may not lie in the gap at all, given the error of the correction for the cell's size. Not every starting structure settled in the search for a distortion that traps a hole at a charge of −4, so a lower state at a charge of −3 may have been missed.", "At a charge of −1 the search missed a lower structure, that of the next charge, so its energy and levels aren't settled. That charge may be the lowest in mid-gap, so the energy there isn't settled.", "These numbers aren't settled, and are only for information. The charges that came out stable are 0, −1, −2 and −3. With the Fermi level at the valence-band top, the formation energy came out at 4.95 eV at a charge of −1. Counted from the valence-band top, the runs put the level (0/−1) at 0.31 eV and the level (−1/−2) at 0.77 eV. In mid-gap the formation energy came out at 4.21 eV.", "At a charge of +2, +1 and −4, where it isn't stable, the last carriers may be the band's own, which only so small a cell holds near the defect. The size correction reaches 2.8 eV in the first supercell, so the energy at a charge of −3 and −4 is less sure. The level (−2/−3) lies inside r²SCAN's own conduction band, and would leave the gap if it moved with that edge to HSE06's. Each charge's spin was chosen at a k-point that splits degenerate levels, and in PBEsol unless another came close there, so a higher one may be the true one.", "The remaining notes are on the crystal's structure and ground state.", "At its size, the gap in r²SCAN+rVV10 is typically 20 to 40% too narrow, by our tests, and can be under half the real one."]}, "run_times": {"this_property": ["Our DFT code, r²SCAN single point, 2 runs (6 atoms): 4 s (98 k-points) and 9 s (432 k-points) on 4 vCPUs (Intel Xeon).", "Our DFT code, r²SCAN single point with band energies, 4 runs (6 atoms): from 7 s (98 k-points, bands at 8 k-points) to 11 s (98 k-points, bands at 79 k-points) on 4 vCPUs (Intel Xeon), summing to 34 s.", "Our DFT code, HSE06 single point with band energies (6 atoms, 243 k-points, bands at 4 k-points): 47 s on 16 vCPUs (Intel Xeon).", "Our DFT code, r²SCAN DFPT Γ-point phonons, permittivity and Born charges with their ground state (6 atoms, 243 k-points, further k-points of its own for the field's response): 12 s on 16 vCPUs (Intel Xeon).", "pydefect, finite-size charge corrections, 50 runs: 2 to 3 s each on 4 vCPUs, summing to 1.8 min.", "Its runs, timed or not, include those on the perfect crystal, and any on an element, but not those behind its hull of competing phases."]}}